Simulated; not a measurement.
{"title": "B in place of Si, by its depth in H-covered 4H-SiC(000-1)", "sort": "surface segregation", "process": "epitaxy on 4H-SiC from the vapour, or its doping, pretreatment or contamination", "equation": "B (deep) + Si (shallow) → B (shallow) + Si (deep)", "surface": "H-covered 4H-SiC(000-1): the face that ends in C. Each dangling bond bears H.", "series": [{"series": "surface segregation, as the dopant changes (its sublattice: Si sites; crystal: 4H-SiC; face: (000-1); cover: H)", "what_changes": "the dopant", "here": "B"}, {"series": "surface segregation, as the face changes (dopant: B; its sublattice: Si sites; crystal: 4H-SiC; cover: H)", "what_changes": "the face", "here": "(000-1)"}, {"series": "surface segregation, as its sublattice changes (dopant: B; crystal: 4H-SiC; face: (000-1); cover: H)", "what_changes": "its sublattice", "here": "Si sites"}], "method": {"slab": "The slab has 10 atomic layers, and was built at the bulk's r²SCAN+rVV10 lattice constants. Its lowest two layers are held, as is the underside's ending of H. The top's reconstruction and cover were chosen, and weren't tested against others. The dopant was relaxed from the lattice's sites, and from those with four neighbours in the lattice also with one bond stretched. No other form, such as an interstitial, was searched for. For this record DFT relaxed all but the 36 held atoms of the slab's 144 (BSi₅₉C₆₀H₂₄), in a periodic cell of 10.65 by 10.65 Å at 120° (0.98 nm²) that is 25 Å high.", "dft": "Plane-wave PAW DFT in our DFT code, with a cutoff of 510 eV (around which the plane waves fade out), a 2×2 mesh of k-points shifted from Γ by 0.5 and 0.5 of a step, Gaussian smearing of 0.02 eV and a dipole correction. Structures were converged on r²SCAN+rVV10's own forces, to 0.03 eV/Å unless a doubt says otherwise, by our optimiser, in which a learned potential only chooses the next point. Each energy is then a single point with a search for lower electronic states, magnetic ones included. The values in HSE06-D3(BJ), rev-vdW-DF2 and RPBE are such single points on r²SCAN+rVV10's structures, and not those methods' own minima or saddles. RPBE has no dispersion term, so can put a state that dispersion binds, as it does a large adsorbed molecule, far too high.", "search": "Each slab was relaxed by DFT from the built lattice, with no search for rebuilt forms, so a lower form may exist.", "warnings": "The optimiser's points go through the program's interface for dynamics, which can warn of a trajectory's energy whenever the search jumps to an unrelated structure. A real change of electronic state at a given structure shows against its single point, and is then listed as a doubt."}, "known_errors": ["This sort of step missed our check against measurements. Against 6 measured segregation enthalpies on Si(001) and Ge(001), r²SCAN+rVV10 was off by 0.29 eV on average (53% of their mean size), and too low in 4. On the same structures the error was 0.30 eV (53%) in HSE06-D3(BJ), 0.26 eV (47%) in rev-vdW-DF2, 0.28 eV (51%) in RPBE. Of 9 differences over 0.3 eV between those cases, r²SCAN+rVV10 had the right sign in 8, and was off by 0.39 eV (72%) on average. The references are all one laboratory's, from growth that may not have reached equilibrium, and no compound was checked.", "On our structures, mostly of non-metals, VASP's single points repeated 133 of r²SCAN+rVV10's barriers to 0.008 eV on average (1% of their mean size), and 159 reaction energies to 0.012 eV (1%). A finer k-mesh moved such values by under 0.01 eV on average (under 1%), and by 0.17 eV at most.", "Segregation energies can depend more on the k-mesh than that average, where the dopant gives a carrier. A dopant can also give its carrier to the surface's own states, and its energy then needn't have levelled off by the deep reference's layer.", "Energies are electronic ones, extrapolated to no smearing, with no zero-point, thermal or entropy terms and no spin–orbit coupling. They hold for this slab and coverage, and the slab's size wasn't varied for this case."], "values": [{"quantity": "segregation energy to the second atomic layer", "definition": "The neutral slab's energy with the B atom there, less that with it in the sixth atomic layer, so it's negative where the shallower site is favoured. There is one B atom to 98 Å² of the face, so neither state is the dilute bulk's. The polytype's hexagonal and cubic sites alternate with depth, so a value may include their difference.", "eV": {"r²SCAN+rVV10": -0.34, "HSE06-D3(BJ)": -0.44, "rev-vdW-DF2": -0.35, "RPBE": -0.34}, "agreement": "The slab's 3 methods with dispersion agree on the sign, and span 0.10 eV, or 29% of r²SCAN+rVV10's value. RPBE, without dispersion, has the same sign as r²SCAN+rVV10."}, {"quantity": "segregation energy to the fourth atomic layer", "definition": "As for the value before, at this site.", "eV": {"r²SCAN+rVV10": -0.01, "HSE06-D3(BJ)": -0.02, "rev-vdW-DF2": -0.01, "RPBE": -0.01}, "agreement": "The slab's 3 methods with dispersion agree on the sign, and span 0.01 eV."}], "notes": ["In HSE06-D3(BJ) the total moment of 3 of the states doesn't fit the number of electrons, since levels are partly filled over the k-points. A state with a gap may lie lower in that method."], "states": {"about": "All of these are r²SCAN+rVV10's, unless a key names another method. An atom's number is its place in the cell, and a bonded neighbour is any atom within about 1.3 times the sum of the covalent radii, which at a saddle can be a mere contact. A slab's gap and edges are those of the whole thin slab at its k-points, surface states and underside included, so they aren't the material's own. Those points omit Γ, so they can overstate even the slab's gap, and serve only to compare states. The dipole is the whole cell's, and is positive where its positive end is on top.", "each": [{"state": "B in the second atomic layer", "formula": "BSi₅₉C₆₀H₂₄", "forms_relaxed_by_dft": 2, "bonded_neighbours_Å": {"B16": "C28 1.71, C4 1.71, C6 1.71, C1 1.77"}, "bader_charges_e": {"B16": 1.83}, "gap_eV": {"r²SCAN+rVV10": 0.0, "HSE06-D3(BJ)": 0.0}, "dipole_e_Å": 0.97, "positions_Å": "C1 3.63 0.14 18.06; C4 6.05 1.53 18.05; C6 3.63 2.93 18.05; B16 4.46 1.57 17.43; C28 4.44 1.54 15.72"}, {"state": "B in the fourth atomic layer", "formula": "BSi₅₉C₆₀H₂₄", "forms_relaxed_by_dft": 2, "bonded_neighbours_Å": {"B42": "C54 1.73, C28 1.75, C29 1.75, C32 1.81"}, "bader_charges_e": {"B42": 1.75}, "gap_eV": {"r²SCAN+rVV10": 0.0, "HSE06-D3(BJ)": 0.0}, "dipole_e_Å": 1.05, "positions_Å": "C28 4.38 1.64 15.60; C29 1.90 3.08 15.60; C32 4.38 4.52 15.62; B42 3.53 3.05 14.99; C54 3.55 3.08 13.26"}, {"state": "B in the sixth atomic layer", "formula": "BSi₅₉C₆₀H₂₄", "forms_relaxed_by_dft": 2, "bonded_neighbours_Å": {"B63": "C49 1.75, C51 1.75, C75 1.75, C54 1.81"}, "bader_charges_e": {"B63": 1.73}, "gap_eV": {"r²SCAN+rVV10": 0.0, "HSE06-D3(BJ)": 0.0}, "dipole_e_Å": 1.1, "positions_Å": "C49 3.49 0.10 13.10; C51 1.01 1.54 13.10; C54 3.50 2.98 13.10; B63 2.65 1.51 12.49; C75 2.66 1.53 10.74"}]}, "run_times": ["r²SCAN+rVV10 relaxation in our DFT code, with the learned potential PET-MAD choosing the steps, 6 runs (144 atoms): 100 to 926 s each on 16 vCPUs (AMD EPYC, Intel Xeon).", "r²SCAN+rVV10 single point in our DFT code, with a search for lower electronic states, 6 runs (144 atoms): 78 to 380 s each on 16 vCPUs (AMD EPYC, AMD EPYC 9755, Intel Xeon).", "rev-vdW-DF2 single point in our DFT code, with a search for lower electronic states, 3 runs (144 atoms): 58 to 79 s each on 16 vCPUs (AMD EPYC).", "RPBE single point in our DFT code, with a search for lower electronic states, 3 runs (144 atoms): 47 to 97 s each on 16 vCPUs (AMD EPYC).", "HSE06-D3(BJ) single point in our DFT code, with a search for lower electronic states, 3 runs (144 atoms): 15 to 16 s each on one H200."]}